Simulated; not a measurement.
{"formula": "K2MnCl6", "space_group": "Fm-3m", "property": "refractive index and optical absorption", "method": {"name": "r²SCAN+U by independent particles, moved to HSE06's gap, without excitons, local fields, phonons or spin–orbit coupling", "program": "dft", "known_error": "We have no test on magnets, and in our tests on 54 other crystals with direct gaps over 1.2 eV, it missed the refractive index measured below the gap by 3% on average."}, "notes": ["In a magnet one shift for all transitions is crude, and those within an ion's own shell, which colour many such crystals, are missing. Its magnetic order, with its orbitals, has less symmetry than the given structure, and so adds to any difference between polarisations. Domains, or warmth, would average that part out.", "The onsets share the error of HSE06's gap. In our tests on 44 magnetic insulators of 3d metals, HSE06 missed the measured gap, mostly an edge of absorption, by 0.7 eV on average, and was usually too wide.", "The remaining notes are on the crystal's structure and ground state.", "In our tests on five chlorides and bromides, the gap in r²SCAN with a U was up to 1.5 eV too narrow.", "r²SCAN+U can choose the wrong magnetic order, or give one to a crystal that really has none."], "caution": "Some of these results are doubtful; see the notes after them.", "values": {"refractive_index_at_long_wavelengths": 1.97, "electronic_permittivity": 3.87, "refractive_index_at_589_nm": 2.2, "abbe_number": null, "onset_of_direct_absorption_at_1_per_μm_eV": 2.44, "onset_above_band_gap_eV": 0.44, "onset_of_direct_absorption_at_10_per_μm_eV": 2.69, "direct_absorption_at_589_nm_per_μm": 0.028, "efficiency_of_an_ideal_solar_cell_0.5_μm_thick_by_direct_absorption_percent": 12.1}, "structure": {"cell": {"a": 9.711}, "sites": [["K", "8c", 0.25, 0.25, 0.25], ["Mn", "4a", 0, 0, 0], ["Cl", "24e", 0.2359, 0, 0]], "relaxed_in": "r²SCAN+U (U = 1.7 eV on Mn)", "starting_structure": "a measured one from the Crystallography Open Database"}, "ground_state": {"method": "r²SCAN+U", "program": "dft", "energy_above_hull_meV_per_atom": 0, "magnetic_order": "antiferromagnetic"}, "notes_on_the_results": {"notes": ["Every transition is moved up by 0.91 eV, which makes the least direct gap 2.03 eV, as in HSE06. The band gap in HSE06 is 2.00 eV, and without phonons nothing is absorbed between the two.", "The transition across r²SCAN+U's least direct gap is forbidden or nearly so: its Kane energy 2|p|²/m is under 0.01 eV. The first transition at that point whose mean Kane energy is 1 eV or more lies 2.40 eV higher.", "Direct absorption that is under 1 per μm, but can still matter in a thick piece, begins at the least direct gap of 2.03 eV.", "The polarisations' onsets lie close together: their spread, from where one reaches 1 per μm to where all do, is 0.03 eV.", "Up to 9 eV, the mean ε₂, smoothed, has peaks of 6.1 at 2.9 eV, 8.1 at 4.9 eV and 2.2 at 6.9 eV.", "Light of 589 nm lies above the direct gap, so the index there is the real part of a complex one, which we haven't tested and which can change fast with the wavelength. The mean index rises by 0.4275 from 656 to 486 nm, for an Abbe number of 2.8, which doesn't count, since the crystal absorbs at or near those wavelengths.", "Sunlight (AM1.5G) offers 14.7 mA/cm² above the band gap of 2.00 eV, of which a film 500 nm thick on a mirror, with no reflection at its front, absorbs 7.9. With only the radiative loss of a perfect absorber with that gap, a film's efficiency would be 12.1%.", "The order of its spins splits polarisations that the given structure makes alike, so the spread of the onsets is unsure, and the birefringence may owe something to that order."]}, "run_times": {"this_property": ["HSE06 single point with band energies (18 atoms, 3×3×3 k-mesh, bands at 5 k-points, spin-polarised): 48 s on 16 vCPUs (AMD EPYC).", "r²SCAN+U single point with independent-particle optics, 2 runs (18 atoms, 108 k-points, spin-polarised): 23 s (1 k-point for the optics, 38 empty bands) and 4.9 min (93 empty bands) on 16 vCPUs (AMD EPYC).", "Together these used 97 vCPU-minutes."]}}